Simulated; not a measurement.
{"formula": "SrGe2O5", "space_group": "P-1", "property": "relaxed structure and formation energy", "method": {"name": "r²SCAN", "program": "dft", "known_error": "On oxides and halides in our tests, it missed measured formation enthalpies by 0.07 eV per atom and volumes by 1% on average. Its competing phases and elements may have used any of our builds. Put on one zero, their energies agreed within 0.13 meV per atom in nine of ten, but about one magnetic run in fifty ended in another state."}, "notes": ["A learned potential took the relaxation's first steps, and DFT finished it. No distortion of lower symmetry was looked for, except any that an order of spins or orbitals brings, so the crystal may be unstable against one.", "The hull is built from a list of measured and predicted phases of these elements, in the same method. Most of those were relaxed by a learned potential and then loosely by DFT, which in a few left the potential's cell as it was.", "A label such as Ge1 counts that element's sites, in the structure's order.", "The formation energy is relative to fcc Sr (ferromagnetic in r²SCAN, unlike the real metal; the moments lower that metal by about 8 meV per Sr atom), diamond Ge and O₂ molecules.", "The gap in r²SCAN is typically 20 to 30% too narrow, by our tests."], "caution": "Some of these results are doubtful; see the notes after them.", "structure": {"cell": {"a": 5.565, "b": 5.632, "c": 6.936, "alpha": 105.64, "beta": 101.31, "gamma": 106.67}, "sites": [["Sr", "2i", 0.3459, 0.6777, 0.2216], ["Ge", "1a", 0, 0, 0], ["Ge", "1b", 0, 0, 0.5], ["Ge", "2i", 0.3018, 0.6818, 0.7314], ["O", "2i", 0.0385, 0.9141, 0.2362], ["O", "2i", 0.0797, 0.695, 0.8798], ["O", "2i", 0.2444, 0.3592, 0.5698], ["O", "2i", 0.2899, 0.8852, 0.5803], ["O", "2i", 0.3885, 0.2244, 0.0834]], "relaxed_in": "r²SCAN", "before_relaxation": {"source": "a guess, made by putting other elements into another crystal's structure, and relaxing or resizing it with learned potentials", "space_group": "P-1", "cell": {"a": 5.575, "b": 5.634, "c": 6.937, "alpha": 104.91, "beta": 102.05, "gamma": 106.45}, "sites": [["Sr", "2i", 0.3437, 0.6732, 0.2296], ["Ge", "1a", 0, 0, 0], ["Ge", "1b", 0, 0, 0.5], ["Ge", "2i", 0.3028, 0.6852, 0.7373], ["O", "2i", 0.0475, 0.9213, 0.2407], ["O", "2i", 0.0833, 0.6977, 0.8856], ["O", "2i", 0.2395, 0.365, 0.5714], ["O", "2i", 0.2924, 0.8921, 0.5873], ["O", "2i", 0.3854, 0.2267, 0.08]]}}, "values": {"formation_energy_eV_per_atom": -2.251, "energy_above_hull_meV_per_atom": 10, "cohesive_energy_eV_per_atom": 5.22, "band_gap_eV": 3.21, "gap_is_direct": false, "least_direct_gap_eV": 3.25, "density_g_per_cm3": 5.43, "volume_Å3_per_atom": 11.97, "magnetic_order": "none", "dimensions_of_bonding": 3, "is_polar": false, "nearest_neighbours_Å": {"Ge–O": 1.75, "Sr–O": 2.45}, "neighbours": {"Sr": "8 O (7 at 2.45 to 2.58 and 1 at 2.89 Å) [2 more O at 3.41 to 3.42 Å]", "Ge1 and Ge2": "6 O at 1.82 to 2.04 Å [GeO₆ octahedron, uneven bonds, angles 86 to 94°]", "Ge3": "4 O (1 at 1.75, 2 at 1.76 and 1 at 1.77 Å) [GeO₄ tetrahedron, angles 104 to 114°]", "O1 and O3": "2 Ge at 1.76 to 1.95 Å (139 to 143° apart) and 1 Sr at 2.45 to 2.54 Å", "O2 and O4": "2 Ge at 1.75 to 1.94 Å (125 to 126° apart) and 2 Sr at 2.49 to 2.58 Å", "O5": "2 Ge at 1.77 and 2.04 Å (144° apart) and 2 Sr at 2.57 and 2.89 Å"}, "shortest_distances_of_other_pairs_Å": {"Sr–Ge": 3.23, "Ge–Ge": 3.26, "Sr–Sr": 3.99}, "lowest_mixture_of_other_formulas": [{"formula": "SrGe4O9", "space_group": "P321", "share_of_atoms": 0.583, "formation_energy_eV_per_atom": -2.076, "structure_is_from": "the Materials Project"}, {"formula": "SrGeO3", "space_group": "P-1", "share_of_atoms": 0.417, "formation_energy_eV_per_atom": -2.521, "structure_is_from": "the Materials Project"}], "energy_above_that_mixture_meV_per_atom": 10}, "notes_on_the_results": {"notes": ["Through its 8 O, Sr shares edges with 3 Sr and 6 Ge, and corners with 4 Ge. Through its 6 O, Ge1 shares edges with 4 Sr, and corners with 2 Sr and 6 Ge (Ge–O–Ge 125 to 144°). Through its 6 O, Ge2 shares edges with 4 Sr, and corners with 6 Ge (Ge–O–Ge 126 to 143°). Through its 4 O, Ge3 shares edges with 2 Sr, and corners with 3 Sr and 4 Ge (Ge–O–Ge 125 to 144°).", "Another structure of this formula, one built by analogy with a form of CaGe₂O₅, in space group C2/c, lies 1 meV per atom above the crystal, which counts as a tie, and has nearly the same volume.", "The relaxed crystal is itself among the listed phases, one built by analogy.", "No moments survive from a start with parallel spins.", "The band gap is indirect, from a point near k = (0.14, 0.18, −0.15) to Γ. The least direct gap lies at Γ. Here k is in the reciprocal axes of the conventional cell."]}, "run_times": {"relaxation_and_ground_state": ["The learned potential PET-MAD, first guess at the structure, which DFT may not use (16 atoms): 14 s on 4 vCPUs (AMD EPYC).", "r²SCAN single point (16 atoms, 48 k-points, spin-polarised): 16 s on 4 vCPUs (AMD EPYC).", "r²SCAN single point (16 atoms, 245 k-points): 10 s on 16 vCPUs (AMD EPYC).", "r²SCAN relaxation (16 atoms, 48 k-points, 5 steps): 7 s on 16 vCPUs (AMD EPYC).", "r²SCAN single point with band energies (16 atoms, 48 k-points, bands at 185 k-points): 12 s on 16 vCPUs (AMD EPYC).", "r²SCAN single point with band energies (16 atoms, 48 k-points, bands at 30 k-points): 15 s on 4 vCPUs (AMD EPYC).", "Together these used 11 vCPU-minutes."]}}